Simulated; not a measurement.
{"title": "On NiCl₂(10-14), one Ni atom takes 1 dmae in exchange for the surface's halide", "sort": "ligand exchange", "process": "A model of a step in thermal atomic layer etching. Materials and reagents are varied systematically, so this pair needn't be a known or workable etch.", "surface": "NiCl₂(10-14). The reacting atom is one of the top Ni atoms, chosen for its low coordination. It starts with 5 Cl as neighbours, of which no Cl is terminal.", "notation": "Each energy is that of its equation's right side less the left, so it's negative where energy is released. What isn't in square brackets is a gas. dmae is 2-dimethylaminoethoxide.", "series": [{"series": "On chlorides, heavier halides and chlorinated surfaces, a metal atom takes 1 dmae in exchange for the surface's halide", "what_changes": "the surface", "here": "NiCl₂(10-14)"}, {"series": "On the (10-14) face of a dichloride of the CdCl₂ type, a metal atom takes 1 dmae in exchange for the surface's halide", "what_changes": "the compound", "here": "NiCl₂"}, {"series": "On NiCl₂(10-14), one Ni atom takes 1 of an anionic ligand in exchange for the surface's halide", "what_changes": "the ligand", "here": "dmae"}, {"series": "On NiCl₂(10-14), one Ni atom takes one dmae after another", "what_changes": "their number", "here": 1}], "method": {"slab": "The slab was cut from the crystal, at r²SCAN+rVV10's lattice, as a stoichiometric and nonpolar one whose ending the learned potential PET-MAD chose. Both its sides were relaxed in r²SCAN+rVV10 before its lowest atoms were held. Its ions start in high spin, all parallel. The searches for lower electronic states keep that order, and no Hubbard U is used. For this record DFT relaxed all but the 18 held atoms of the slab's 72 (Ni₂₄Cl₄₈), in a periodic cell of 12.48 by 12.48 Å at 112° (1.44 nm²) that is 27.5 Å high.", "dft": "Plane-wave PAW DFT in our DFT code, with a cutoff of 570 eV (around which the plane waves fade out), the Γ point alone, Gaussian smearing of 0.02 eV and a dipole correction. Each gas is one molecule in a box, at the same cutoff. Structures were converged on r²SCAN+rVV10's own forces, to 0.03 eV/Å unless a doubt says otherwise, by our optimiser, in which a learned potential only chooses the next point. Each energy is then a single point with a search for lower electronic states, magnetic ones included. The values in HSE06-D3(BJ), rev-vdW-DF2, RPBE and ωB97M-V are such single points on r²SCAN+rVV10's structures, and not those methods' own minima or saddles. RPBE has no dispersion term, so can put a state that dispersion binds, as it does a large adsorbed molecule, far too high.", "search": "Each changed surface was searched with the potential PET-MAD-S 1.6, learned from r²SCAN without spin, with D3(BJ) added, in 288 to 480 relaxations from random starts, short hot dynamics, ligands placed anew and hops of anions. That potential was shown Mg in place of Ni, and Zn for the reacting atom, and in a second search Ni itself there, for low spin. The lowest forms were then annealed and ranked again by a second learned potential, for further starts. Only forms in which every ligand is whole and bonded to the reacting atom, and no other metal atom has moved by over 1.6 Å, were counted. Those counts include a deeper search, from new starts and with more moves of anions, for the surface without its Ni atom and 2 Cl. The vacancy was also searched without the limit on moves, which gained 0.1 eV at most. Molecules' shapes and spins were searched with the learned potential OrbMol-v2. DFT relaxed the lowest one or few of each, and its own lowest is given. A lower form may exist.", "crystal": "The bulk crystal is NiCl₂ in the space group R-3m, relaxed in r²SCAN+rVV10, with a 7×7×7 mesh of k-points. It starts as a ferromagnet, and its largest moment in μB ends at 1.7 in HSE06-D3(BJ), 1.5 in RPBE, 1.4 in rev-vdW-DF2, 1.6 in r²SCAN+rVV10 and 1.7 in ωB97M-V."}, "known_errors": ["This sort missed our check against the temperatures at which chlorosilanes and TiCl₄ begin to etch fluoride powders, which tests only an order. Over 17 cases, the energy of an atom's whole removal from one flat face in r²SCAN+rVV10 put 28 of 38 like pairs (74%) in the measured order, where the mark was 75% and chance gives 50%. Those cases rest on seven slabs, and no other ligand or sort of surface was tested.", "A search with twice the effort and another seed led DFT to a form of one of the changed surfaces over 0.1 eV lower in 11 of 46 repeated cases (by up to 1.33 eV). Those repeats were made without any deeper search. On halides, slabs with 1.5 to 2.1 times the atoms changed 12 cases' energies by 0.076 eV on average (2.1% of their mean size), and by at most 0.22. VASP, on the same structures and where it found the same total moments, changed 26 cases' energies by 0.035 eV on average (1.3% of their mean size), and by at most 0.18. A finer k-mesh changed 24 cases' energies by 0.007 eV on average (0.2% of their mean size), and by at most 0.08.", "With two or more ligands on the atom, one search alone can miss a far lower form. ", "Molecules and crystals passed our check of the changes between like cases, against measured or tabulated enthalpies, which include the vibrations that these energies lack. r²SCAN+rVV10's mean errors, with their shares of the enthalpies' mean size, were 0.17 eV (5%) for 19 sublimations of halides, 0.10 eV (9%) for 13 gaseous dimers and adducts, 0.31 eV (33%) for 9 gas reactions that each exchange two to four F for Cl (half of it from InF₃ alone) and 0.33 eV (35%) for 4 reactions that form gaseous acetylacetonates. In the first two groups its values mostly lie above the enthalpies. On r²SCAN+rVV10's structures the four shares were 4, 8, 50 and 52% in HSE06-D3(BJ); 11, 10, 39 and 46% in rev-vdW-DF2; 43, 42, 41 and 53% in RPBE; 4, 5, 35 and 24% in ωB97M-V.", "Energies are electronic ones, extrapolated to no smearing, with no zero-point, thermal or entropy terms and no spin–orbit coupling. They hold for this slab and coverage, and the slab's size wasn't varied for this case.", "These are differences between minima. No barrier was calculated, nor any decomposition of the ligands, and each gas is the one written molecule, though some would condense or form larger ones."], "values": [{"quantity": "energy to take up the last ligand from its acid", "definition": "[the starting surface] + Hdmae → [the surface with 1 dmae on its Ni atom and 1 Cl fewer] + HCl", "eV": {"r²SCAN+rVV10": -0.74, "HSE06-D3(BJ)": -0.53, "rev-vdW-DF2": -0.58, "RPBE": 0.3, "ωB97M-V": -0.83}, "agreement": "The 4 methods with dispersion agree on the sign, and span 0.30 eV, or 41% of r²SCAN+rVV10's value. RPBE, without dispersion, has the opposite sign to r²SCAN+rVV10."}, {"quantity": "energy for the atom to leave with its ligands", "definition": "[the surface with 1 dmae on its Ni atom and 1 Cl fewer] → [the surface without its Ni atom and 2 Cl] + NiCl(dmae)", "eV": {"r²SCAN+rVV10": 3.76, "HSE06-D3(BJ)": 3.59, "rev-vdW-DF2": 3.04, "RPBE": 1.1, "ωB97M-V": 3.99}, "agreement": "The 4 methods with dispersion agree on the sign, and span 0.95 eV, or 25% of r²SCAN+rVV10's value. RPBE, without dispersion, has the same sign as r²SCAN+rVV10."}, {"quantity": "energy for the atom to leave as its plain halide", "definition": "[the starting surface] → [the surface without its Ni atom and 2 Cl] + NiCl₂", "eV": {"r²SCAN+rVV10": 3.42, "HSE06-D3(BJ)": 3.31, "rev-vdW-DF2": 2.75, "RPBE": 1.39, "ωB97M-V": 3.47}, "agreement": "The 4 methods with dispersion agree on the sign, and span 0.72 eV, or 21% of r²SCAN+rVV10's value. RPBE, without dispersion, has the same sign as r²SCAN+rVV10."}, {"quantity": "energy of the whole removal from this site", "definition": "[the starting surface] + Hdmae → [the surface without its Ni atom and 2 Cl] + NiCl(dmae) + HCl", "eV": {"r²SCAN+rVV10": 3.02, "HSE06-D3(BJ)": 3.06, "rev-vdW-DF2": 2.46, "RPBE": 1.4, "ωB97M-V": 3.17}, "agreement": "The 4 methods with dispersion agree on the sign, and span 0.71 eV, or 24% of r²SCAN+rVV10's value. RPBE, without dispersion, has the same sign as r²SCAN+rVV10."}, {"quantity": "energy of the whole removal from the bulk crystal", "definition": "[one Ni atom's share of the bulk crystal] + Hdmae → NiCl(dmae) + HCl", "eV": {"r²SCAN+rVV10": 2.21, "HSE06-D3(BJ)": 2.32, "rev-vdW-DF2": 1.74, "RPBE": 0.9, "ωB97M-V": 2.32}, "agreement": "The 4 methods with dispersion agree on the sign, and span 0.58 eV, or 26% of r²SCAN+rVV10's value. RPBE, without dispersion, has the same sign as r²SCAN+rVV10."}], "states": {"about": "All of these are r²SCAN+rVV10's, unless a key names another method. An atom's number is its place in the cell, and a bonded neighbour is any atom within about 1.3 times the sum of the covalent radii. Atoms' moments are Hirshfeld's. A slab's gap and edges are those of the whole thin slab at its k-points, surface states and underside included, so they aren't the material's own. Where a molecule has no bound empty level, its LUMO is a state of its box. The dipole is the whole cell's, and is positive where its positive end is on top. Numbers differ from state to state. Positions are those of the reacting atom, its ligands and their bonded neighbours, or of the atoms around a vacancy, with the vacuum along +z.", "each": [{"state": "the starting surface", "formula": "Ni₂₄Cl₄₈", "bonded_neighbours_Å": {"Ni23": "Cl61 2.30, Cl66 2.30, Cl48 2.32, Cl58 2.41, Cl57 2.41"}, "bonds_that_tie_it_to_the_surface_Å": {"Ni23": [2.3, 2.3, 2.32, 2.41, 2.41]}, "bader_charges_e": {"Ni23": 1.11}, "moments_muB": {"cell": 48.0, "Ni23": 1.62, "sizes on the other Ni": "1.59 to 1.62"}, "gap_eV": {"r²SCAN+rVV10": 1.77, "HSE06-D3(BJ)": 3.66}, "band_edges_from_the_vacuum_eV": {"r²SCAN+rVV10": {"highest_filled": -6.74, "lowest_empty": -4.97}, "HSE06-D3(BJ)": {"highest_filled": -7.54, "lowest_empty": -3.88}}, "dipole_e_Å": 0.0, "positions_Å": "Ni23 9.66 1.98 13.49; Cl48 9.74 2.10 11.17; Cl57 9.17 4.34 13.56; Cl58 12.03 2.41 13.56; Cl61 10.26 -0.20 13.86; Cl66 7.41 1.73 13.87"}, {"state": "the surface with 1 dmae on its Ni atom and 1 Cl fewer", "formula": "Ni₂₄C₄H₁₀NOCl₄₇", "other_starts_relaxed_by_dft_lie_higher_by_eV": [0.0, 0.0, 0.0, 0.18, 0.18, 0.36], "bonded_neighbours_Å": {"Ni23": "O72 2.09, N75 2.15, Cl60 2.35, Cl65 2.38, Cl48 2.48, Cl57 2.52"}, "bonds_that_tie_it_to_the_surface_Å": {"Ni23": [2.35, 2.38, 2.48, 2.52]}, "ligands'_bonds_to_metal_atoms_Å": ["dmae: O72–Ni19 2.04, O72–Ni23 2.09, O72–Ni24 2.09, N75–Ni23 2.15"], "rise_from_its_starting_place_Å": 0.22, "bader_charges_e": {"Ni23": 1.15, "O72": -1.16, "N75": -1.03, "sum over the ligands": -0.46}, "moments_muB": {"cell": 48.0, "Ni23": 1.61, "O72": 0.17, "sizes on the other Ni": "1.58 to 1.62"}, "gap_eV": {"r²SCAN+rVV10": 1.62, "HSE06-D3(BJ)": 3.5}, "band_edges_from_the_vacuum_eV": {"r²SCAN+rVV10": {"highest_filled": -5.87, "lowest_empty": -4.25}, "HSE06-D3(BJ)": {"highest_filled": -6.69, "lowest_empty": -3.19}}, "dipole_e_Å": 0.7, "positions_Å": "Ni19 12.04 2.45 11.19; Ni23 9.88 2.04 13.70; Ni24 12.46 0.08 13.34; Cl48 9.69 2.09 11.23; Cl57 9.25 4.47 13.47; Cl60 10.25 -0.28 13.70; Cl65 7.54 1.89 14.15; O72 11.91 2.08 13.20; C73 12.50 2.90 14.21; C74 12.08 2.32 15.55; N75 10.60 2.36 15.70; C76 10.15 1.30 16.62; C77 10.21 3.65 16.28; H78 13.59 2.91 14.12; H79 12.15 3.93 14.09; H80 12.56 2.85 16.38; H81 12.40 1.28 15.60; H82 10.59 1.45 17.61; H83 10.43 0.32 16.23; H84 9.06 1.34 16.69; H85 9.12 3.74 16.27; H86 10.57 3.72 17.31; H87 10.63 4.48 15.71"}, {"state": "Hdmae", "formula": "C₄H₁₁NO", "bonded_neighbours_Å": {"H1": "O2 0.97"}, "bader_charges_e": {"H1": 0.57, "O2": -1.14, "N5": -1.05}}, {"state": "HCl", "formula": "HCl", "bonded_neighbours_Å": {"H1": "Cl2 1.28"}, "bader_charges_e": {"H1": 0.29, "Cl2": -0.29}}, {"state": "the surface without its Ni atom and 2 Cl", "formula": "Ni₂₃Cl₄₆", "other_starts_relaxed_by_dft_lie_higher_by_eV": [0.0, 1.11], "bonded_neighbours_Å": {"Cl47": "Ni19 2.32, Ni16 2.32", "Cl57": "Ni23 2.20, Ni19 2.41", "Cl56": "Ni22 2.20, Ni16 2.41", "Ni23": "Cl57 2.20, Cl59 2.24, Cl60 2.29, Cl58 2.30", "Ni22": "Cl56 2.20, Cl63 2.24, Cl54 2.29, Cl45 2.29", "Cl59": "Ni23 2.24, Ni17 2.34", "Ni21": "Cl52 2.36, Cl53 2.37, Cl55 2.38, Cl58 2.40, Cl33 2.40, Cl60 2.44", "Ni17": "Cl61 2.29, Cl33 2.32, Cl59 2.34, Cl48 2.39, Cl60 2.41"}, "moments_muB": {"cell": 46.0, "sizes on the other Ni": "1.59 to 1.64"}, "gap_eV": {"r²SCAN+rVV10": 1.41, "HSE06-D3(BJ)": 3.27}, "dipole_e_Å": 0.2, "positions_Å": "Ni17 15.47 -1.84 13.50; Ni21 15.00 0.59 11.11; Ni22 6.77 4.25 13.47; Ni23 12.85 0.17 13.47; Cl47 9.73 2.09 11.12; Cl56 8.97 4.28 13.61; Cl57 12.05 2.21 13.61; Cl59 13.18 -2.00 13.97"}, {"state": "NiCl(dmae)", "formula": "NiC₄H₁₀NOCl", "other_starts_relaxed_by_dft_lie_higher_by_eV": [0.23], "bonded_neighbours_Å": {"Ni1": "O3 1.78, N6 2.04, Cl2 2.10"}, "bader_charges_e": {"Ni1": 1.03, "Cl2": -0.64, "O3": -1.09, "N6": -1.04}, "moments_muB": {"molecule": 2.0, "Ni1": 1.54, "O3": 0.21, "Cl2": 0.11}, "homo_lumo_gap_eV": {"r²SCAN+rVV10": 1.91, "HSE06-D3(BJ)": 3.99}, "positions_Å": "Ni1 8.74 10.18 9.06; Cl2 10.21 10.69 10.49; O3 7.30 10.25 8.02; C4 6.94 9.04 7.43; C5 8.16 8.14 7.32; N6 8.93 8.21 8.58; C7 8.28 7.44 9.66; C8 10.31 7.76 8.40; H9 6.15 8.55 8.02; H10 6.52 9.20 6.43; H11 7.91 7.09 7.08; H12 8.81 8.52 6.53; H13 7.26 7.79 9.80; H14 8.84 7.59 10.58; H15 8.27 6.37 9.41; H16 10.85 7.89 9.34; H17 10.80 8.38 7.64; H18 10.35 6.71 8.10"}, {"state": "NiCl₂", "formula": "NiCl₂", "bonded_neighbours_Å": {"Ni1": "Cl3 2.04, Cl2 2.04"}, "bader_charges_e": {"Ni1": 0.99, "Cl3": -0.49}, "moments_muB": {"molecule": 2.0, "Ni1": 1.55, "Cl2": 0.22, "Cl3": 0.22}}]}, "run_times": ["r²SCAN+rVV10 relaxation in our DFT code, with the learned potential PET-MAD choosing the steps, 15 runs (69 to 87 atoms): 149 to 411 s each on 16 vCPUs (AMD EPYC).", "r²SCAN+rVV10 single point in our DFT code, with a search for lower electronic states, 15 runs (69 to 87 atoms): 85 to 264 s each on 16 vCPUs (AMD EPYC).", "search for low forms with the learned potential PET-MAD and D3(BJ), 4 runs (69 to 87 atoms): 716 to 1,002 s each on 16 vCPUs (AMD EPYC, Intel Xeon).", "search for low forms with the learned potential PET-MAD and D3(BJ), 3 runs (69 to 72 atoms): 618 to 865 s each on 32 vCPUs (AMD EPYC, Intel Xeon).", "rev-vdW-DF2 single point in our DFT code, with a search for lower electronic states, 4 runs (69 to 87 atoms): 80 to 119 s each on 16 vCPUs (AMD EPYC).", "RPBE single point in our DFT code, with a search for lower electronic states, 4 runs (69 to 87 atoms): 42 to 78 s each on 16 vCPUs (AMD EPYC).", "HSE06-D3(BJ) single point in our DFT code, with a search for lower electronic states, 4 runs (69 to 87 atoms): 21 to 26 s each on one H200.", "ωB97M-V single point in our DFT code, with a search for lower electronic states, 4 runs (69 to 87 atoms): 49 to 65 s each on one H200.", "anneals by molecular dynamics, and relaxations with a learned potential, and not DFT, 3 runs (69 to 87 atoms): 99 to 121 s each on one shared H100.", "search for a molecule's low forms with the learned potential OrbMol-v2, 4 runs (2 to 18 atoms): 9 to 111 s each on 8 vCPUs (AMD EPYC).", "r²SCAN+rVV10 relaxation of a molecule in our DFT code, with the learned potential OrbMol-v2 choosing the steps, 5 runs (2 to 18 atoms): 13 to 106 s each on 16 vCPUs (AMD EPYC).", "r²SCAN+rVV10 single point of a molecule in our DFT code, with a search for lower electronic states, 4 runs (2 to 18 atoms): 37 to 208 s each on 8 vCPUs (AMD EPYC).", "rev-vdW-DF2 single point of a molecule in our DFT code, with a search for lower electronic states, 3 runs (2 to 17 atoms): 21 to 54 s each on 8 vCPUs (AMD EPYC).", "RPBE single point of a molecule in our DFT code, with a search for lower electronic states, 3 runs (2 to 17 atoms): 9 to 25 s each on 8 vCPUs (AMD EPYC).", "HSE06-D3(BJ) single point of a molecule in our DFT code, with a search for lower electronic states, 3 runs (3 to 18 atoms): 13 to 17 s each on one H200.", "ωB97M-V single point of a molecule in our DFT code, with a search for lower electronic states, 3 runs (3 to 18 atoms): 19 to 36 s each on one H200.", "HSE06-D3(BJ) single point of a molecule in our DFT code, with a search for lower electronic states (2 atoms): 17 s on 8 vCPUs (AMD EPYC).", "ωB97M-V single point of a molecule in our DFT code, with a search for lower electronic states (2 atoms): 60 s on 8 vCPUs (AMD EPYC).", "r²SCAN+rVV10 single point of a molecule in our DFT code, with a search for lower electronic states (18 atoms): 70 s on 16 vCPUs (AMD EPYC).", "rev-vdW-DF2 single point of a molecule in our DFT code, with a search for lower electronic states (18 atoms): 29 s on 16 vCPUs (AMD EPYC).", "RPBE single point of a molecule in our DFT code, with a search for lower electronic states (18 atoms): 27 s on 16 vCPUs (AMD EPYC).", "r²SCAN+rVV10 single point of the bulk crystal in our DFT code, with a search for lower electronic states (3 atoms): 4 s on 16 vCPUs (AMD EPYC).", "rev-vdW-DF2 single point of the bulk crystal in our DFT code, with a search for lower electronic states (3 atoms): 5 s on 16 vCPUs (AMD EPYC).", "RPBE single point of the bulk crystal in our DFT code, with a search for lower electronic states (3 atoms): 4 s on 16 vCPUs (AMD EPYC).", "HSE06-D3(BJ) single point of the bulk crystal in our DFT code, with a search for lower electronic states (3 atoms): 46 s on 16 vCPUs (AMD EPYC).", "ωB97M-V single point of the bulk crystal in our DFT code, with a search for lower electronic states (3 atoms): 14 s on one H200."]}